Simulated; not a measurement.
{"property": "XPS core-level shifts at a defect", "host": "bixbyite In₂O₃", "formula": "In2O3", "space_group": "Ia-3", "defect": "Ga on a site of In next to an interstitial O", "symbol": "Ga_In–O_i(+2)", "charge": 2, "series": ["Core-level shifts of Ga in bixbyite In₂O₃", "Core-level shifts of the host's atoms around a guest on a site of In next to an interstitial O in bixbyite In₂O₃"], "method": "Every value is calculated by DFT, and not measured, in the plane-wave PAW program VASP 6.6.1. The cell has 160 sites, on a lattice from r²SCAN in our DFT code, with one mean-value k-point, a cutoff of 410 eV, a finer grid for the density than usual and the PAW files Ga_d_GW, In_d and O. The start is the lowest state of this charge in an earlier search of many sites, shapes and spins, in r²SCAN and HSE06. Its relaxation is in the meta-GGA r²SCAN, as a closed shell. That state's bonds, charges and core levels are used to choose at most three atoms, within 5.5 Å of the defect. On that structure, r²SCAN, the screened hybrid HSE06 and the GGA PBEsol give each one's binding energy as the difference of two total energies (ΔSCF), without and with a whole core hole. Its electron leaves the cell, the valence electrons relax, and the atoms and the other core electrons are held. The hole has no spin, and there is no spin–orbit coupling. Such an energy holds a constant of the PAW file, so only its shift is given, from a reference in the same supercell. Our own code aligns each cell with the perfect one by its far atoms' core levels, and takes out the potential of a charged defect's images, as Kumagai and Oba's point charges (Phys. Rev. B 89, 195205) in the crystal's calculated static permittivity. Bader charges are from critic2, with the smooth valence density summed in the whole density's basins, so they can differ from all-electron ones. The warm-ups start from neutral atoms' density, which in a charged cell draws a harmless warning from VASP's mixer (BRMIX).", "definitions": "A positive shift is to a higher binding energy. It's that between two peaks of one sample, with one Fermi level, in the limit of few defects. A defect that moves the Fermi level also moves all the peaks together, which isn't counted. A charged defect's own potential is counted, with no screening by free carriers or by a nearby defect of the other sign. The initial-state part is from the Kohn–Sham core level in the ground state, and the screening part is the rest, which is negative where the electrons screen the hole better than at the reference. The final state is the one that an SCF with a closed shell reached, and there are no satellites, widths or intensities. Few atoms lie beside a dilute defect, so a shift doesn't show that its peak could be seen. A small v is a vacancy.", "lab_check": "This method missed its lab check, whose mark was a mean miss of 25%. On 36 shifts of a host's atom with one or two known bonds changed, r²SCAN's mean miss was 0.63 eV, or 56% of the measured shifts' mean size (59% in HSE06 and 52% in PBEsol). Of the 34 that were measured at 0.3 eV or more, it gave 33 the right sign and 1 almost no shift, but it gave the smaller shift of Si–H in silicon the wrong sign. All are lines of O, C, Si, Ge or As, so no metal's line was checked, and none was measured at a lone defect in a bulk crystal. They are of the same bond at a surface, at an interface or in a film, where its strain, screening and charge differ. Our shift was too large in 13 of the 14 where our defect was charged (mostly O–H), and too small in 15 of the 22 where it was neutral. On 6 shifts between two forms of a guest, mostly in heavily doped or implanted samples, r²SCAN's mean miss was 2.55 eV (89%), with every sign right. Most of that miss is from two shifts in SiO₂ between forms of opposite charge, which it made about 2.5 times too large.", "known_error": "In our tests in r²SCAN, a cell about twice as large moved 35 shifts at 16 charged defects by a mean 0.02 eV (1.5% of their mean size) and at most 0.08, and 12 shifts at 6 neutral ones by a mean 0.04 eV (6%) and at most 0.15, at a deep defect in silicon. A cutoff of 600 eV with harder PAW files for the light elements moved 20 shifts by a mean 0.01 eV (0.7%). Like atoms' core levels in the perfect cells differ by up to 0.04 eV, and mostly by under 0.01, so a shift of under 0.1 eV means little. Searching 61 defects again, with three times the random moves, found a lower state at 7 of their 183 stable charges (4%).", "lines": [{"line": "Ga 2p", "atom": "Ga2", "which": "the defect's own Ga", "neighbours_in_r²SCAN": "5 O at 1.89 to 2.01 Å", "Bader_charge_in_r²SCAN_e": 1.92, "against": "the line of Ga_In(0) in the same crystal", "shift_eV": {"r²SCAN": 1.31, "HSE06": 1.33, "PBEsol": 1.24}, "agreement_between_methods": "The three methods agree on the sign. They span 0.09 eV, or 7% of their mean size.", "parts_in_r²SCAN_eV": {"initial_state": 1.34, "screening": -0.03}, "alignment_and_images_included_in_r²SCAN_eV": 0.62, "reference_sites_in_r²SCAN": [{"neighbours": "6 O at 2.05 Å", "Bader_charge_e": 1.96}]}, {"line": "O 1s", "atom": "O1", "which": "part of the defect itself, on no site of O's own or sharing one", "neighbours_in_r²SCAN": "2 O at 1.45 to 1.46 Å and 1 Ga at 1.94 Å", "Bader_charge_in_r²SCAN_e": -0.21, "against": "the line of O in the perfect crystal", "note": "With the hole the lowest empty level lies only 0.14 eV in r²SCAN and 0.09 eV in PBEsol above the highest filled one, at this k-point, and the far atoms feel only part of the charge that they do of a hole in the perfect crystal (64% in r²SCAN and 58% in PBEsol). So some charge may have fallen towards that hole, or another final state may lie close by, and this shift is less sure.", "shift_eV": {"r²SCAN": 6.12, "HSE06": 6.44, "PBEsol": 5.84}, "agreement_between_methods": "The three methods agree on the sign. They span 0.60 eV, or 10% of their mean size.", "parts_in_r²SCAN_eV": {"initial_state": 6.09, "screening": 0.03}, "alignment_and_images_included_in_r²SCAN_eV": 0.55, "reference_sites_in_r²SCAN": [{"neighbours": "4 In at 2.13 to 2.23 Å", "Bader_charge_e": -1.29}]}, {"line": "In 3d", "atom": "In18", "which": "the In whose bonds the defect changes most, or one of several such, which is on or near a site of its own, 3.5 Å from the nearest part of the defect", "neighbours_in_r²SCAN": "6 O at 2.10 to 2.59 Å", "Bader_charge_in_r²SCAN_e": 1.93, "against": "the line of In on the same kind of site in the perfect crystal", "shift_eV": {"r²SCAN": 0.95, "HSE06": 0.99, "PBEsol": 0.91}, "shift_from_the_mean_line_of_all_its_sites_eV": {"r²SCAN": 0.97, "HSE06": 1.0, "PBEsol": 0.92}, "agreement_between_methods": "The three methods agree on the sign. They span 0.08 eV, or 8% of their mean size.", "parts_in_r²SCAN_eV": {"initial_state": 0.98, "screening": -0.03}, "alignment_and_images_included_in_r²SCAN_eV": 0.52, "reference_sites_in_r²SCAN": [{"share": 0.25, "neighbours": "6 O at 2.18 Å", "Bader_charge_e": 1.94, "shift_from_the_mean_eV": -0.04}, {"is_this_atom's": true, "share": 0.75, "neighbours": "6 O at 2.13 to 2.23 Å", "Bader_charge_e": 1.94, "shift_from_the_mean_eV": 0.01}]}], "structure_in_r²SCAN": {"shape": "One O lies between the sites, with 2 O at 1.45 to 1.46 Å and 1 Ga at 1.94 Å. One Ga lies 0.69 Å from a 6-fold site of In, with 5 O at 1.89 to 2.01 Å. Those two atoms are 1.94 Å apart. The site of In that holds Ga is of kind 2 of 2, which has 6 O at 2.13 to 2.23 Å in the perfect crystal.", "largest_force_eV_per_Å": 0.03, "triplet_above_the_closed_shell_at_this_structure_and_k_point_eV": 2.3, "nearest_and_most_shifted_atoms": {"columns": "atom, x, y and z (Å from the defect's middle), Bader charge (e), and initial-state shift (eV; Ga 2p, In 3d and O 1s) from its own site in the perfect crystal, or for one of the defect's own atoms from its reference", "rows": ["O1 0.157 0.937 0.206 -0.21 +6.09", "Ga2 -0.157 -0.937 -0.206 +1.92 +1.34", "O3 -1.118 1.489 0.617 -0.65 +3.24", "O4 0.740 1.472 -1.017 -0.65 +3.23", "O5 1.009 -1.455 -1.595 -1.28 +1.27", "O6 -1.327 -1.454 1.185 -1.28 +1.25", "O7 -1.652 -1.024 -1.466 -1.29 +0.86", "O8 1.374 -1.141 1.080 -1.28 +0.70", "In9 -0.460 2.768 2.406 +1.94 +0.69", "In10 2.435 2.753 -0.204 +1.95 +0.74", "In11 -2.762 -2.478 -0.235 +1.94 +0.71", "In12 -0.533 -2.476 -2.789 +1.93 +0.68", "O13 1.042 3.660 1.204 -1.28 +0.62", "In14 0.207 -2.503 2.368 +1.94 +0.60", "In15 2.440 -2.512 -0.194 +1.94 +0.63", "O16 -1.276 -3.772 -1.177 -1.29 +0.57", "In17 -2.721 0.066 1.994 +1.93 +0.97", "In18 2.395 0.059 -2.416 +1.93 +0.98", "O19 1.354 1.251 -3.801 -1.27 +0.87"]}, "references": {"Ga_In(0)": "One Ga lies on a 6-fold site of In, with 6 O at 2.05 Å. The site of In that holds Ga is of kind 1 of 2, which has 6 O at 2.18 Å in the perfect crystal."}, "primitive_cell_Å": ["5.0785 5.0785 5.0785", "5.0785 -5.0785 -5.0785", "-5.0785 5.0785 -5.0785"], "supercell_matrix": [[-1, 1, 0], [-1, -1, -2], [-1, -2, -1]], "nearest_image_Å": 14.4}, "run_times": ["r²SCAN relaxation in VASP, with core levels and a triplet's single point, 2 runs (160 to 161 atoms): 1,233 to 1,971 s each on 16 vCPUs (AMD EPYC).", "r²SCAN relaxation of the perfect cell in VASP, with core levels (160 atoms): 517 s on 16 vCPUs (AMD EPYC).", "r²SCAN single point in VASP, and its Bader charges in critic2, 3 runs (160 to 161 atoms): 512 to 1,088 s each on 16 vCPUs (AMD EPYC, Intel Xeon).", "r²SCAN single points without a core hole and with each, in VASP, from a semilocal warm-up, 4 runs (160 to 161 atoms): 1,145 to 3,398 s each on 16 vCPUs (AMD EPYC, Intel Xeon).", "HSE06 single point without a core hole, in VASP, from a semilocal warm-up, 3 runs (160 to 161 atoms): 2,086 to 2,693 s each on 16 vCPUs (AMD EPYC).", "HSE06 single point with a core hole, in VASP, from a semilocal warm-up, 7 runs (160 to 161 atoms): 1,771 to 2,971 s each on 16 vCPUs (AMD EPYC, Intel Xeon).", "PBEsol single points without a core hole and with each, in VASP, from a semilocal warm-up, 4 runs (160 to 161 atoms): 456 to 1,446 s each on 16 vCPUs (AMD EPYC, Intel Xeon).", "PBEsol single point without a core hole, in VASP, from a semilocal warm-up (160 atoms): 293 s on 16 vCPUs (Intel Xeon)."]}